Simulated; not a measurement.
{"material": "amorphous SiO₂/largely crystalline HfO₂ with an oxide layer of 75% Ca and 25% Ti", "family": "dipole layers between amorphous silica and largely crystalline hafnia", "design": {"dopant": "Ti", "codopant": "Ca", "share": 75}, "added_cations_1e14_per_cm2": {"Ca": 5.44, "Ti": 1.81}, "method": "Learned potentials made this structure. NEP89 quenched the two films, and PET-MAD relaxed them, and then, with every mass set to 25 u, melted the middle of the stack at 5000 K, held it at 3200 K for 4.5 ps, cooled it to 1400 K in 9 ps and then to 100 K, and relaxed it. r²SCAN at 500 eV (PAW, Γ point, dipole correction) then relaxed it for up to 12 steps, towards 0.12 eV/Å. Atoms tagged 0 stayed where the potentials put them, and those tagged 2 moved as one body. The undoped stacks' and crystalline oxides' values were calculated beforehand in the DFT code, with the same PAW files. A threshold shift is the vacuum step of a blank, which is the same stack with a layer of HfO₂, less this stack's.", "check_against_measurements": "This method missed its check: for six elements, differences between mean shifts were 0.32 V off, where 0.25 was allowed and predicting no change gives 0.44. That supports a large change's direction, and not its size. The other quantities are unchecked. No measured shift was compared for Ca. Measured with Ti alone, in other stacks: about +0.25 V for 1 nm of its oxide (Maeng et al., Applied Physics Letters 96, 082905, 2010).", "limits": "There is no silicon channel, gate metal or fixed charge, and the layer was put at the interface by hand. The potentials have no explicit long-range electrostatics. PET-MAD's energies favour large dipoles more than r²SCAN's do, so it probably exaggerates differences between layers. The slab's free faces can set its gap. The melt's height is fixed by an assumed volume for each oxide, which the added thickness mostly repeats.", "note": "This is one small glass. Its step scatters from glass to glass by 0.6 to 1.2 V, depending on the layer, so only the mean of many is a prediction. A state's shares are as the DFT code divides it among the atoms, and another division would give other shares.", "zero_of_the_shifts": "The blank only adds HfO₂ to HfO₂, which should shift nothing, yet its vacuum step lies 0.26 ± 0.05 V from that of the stack with no layer, for an unknown cause. So the zero of these shifts is unsure by about that much, and those from the blank were mostly more negative than the measured ones.", "threshold_shift_of_all_cells_V": {"mean": -0.563, "standard_error": 0.072, "cells": 128, "mean_from_the_stack_with_no_layer": -0.298}, "r2SCAN": {"vacuum_step_hafnia_less_silica_eV": -1.083, "slab_gap_eV": 3.43, "highest_filled_state_shares": {"O": 0.94, "Si": 0.0, "Hf": 0.05, "Ti": 0.0, "Ca": 0.0}, "lowest_empty_state_shares": {"O": 0.23, "Si": 0.01, "Hf": 0.01, "Ti": 0.73, "Ca": 0.02}, "threshold_shift_V": -0.461, "largest_force_left_eV_per_angstrom": 0.108, "dopants": {"Ca": {"effective_coordination_number": 5.24, "oxygen_bond_angstrom": 2.386, "share_of_its_oxygens_on_Si": 0.54, "share_of_its_oxygens_on_Hf": 0.58}, "Ti": {"effective_coordination_number": 4.06, "oxygen_bond_angstrom": 1.852, "share_of_its_oxygens_on_Si": 0.33, "share_of_its_oxygens_on_Hf": 0.56}}, "Si_O_Si_bridges": 42, "oxygens_on_one_Si": 13, "O_O_bonds": 0}, "structure_from_the_learned_potentials": {"cell_angstrom": [10.5, 10.5, 29.0], "elements": "O Si Si Si O O O Si O O O O O O O Si O O Si Si O O Si O O Si O O Si O Si O Si O Si O O O Si O O O O O Si Si O O O Si O O O O Si O O Si O O O O O Si O Si O Si Si Si O O O O O Hf O Hf O O Hf Hf Hf Hf Hf O O O Hf O O O O Hf O Hf O O O O O O O O O O O O O Hf O Hf Hf O Hf Hf O O O O Hf Hf O O O Hf O O Hf O Hf Hf Hf O O O Hf O O O O Hf O O O Ti O Ca O Ca Ca O O O Ca Ca O O Ti O O Ca", "tags": "111010100110101011000100100011101000011111101111011010101000010100111010111121111111212121222221221212221222122122211111211122211122221122122121111111111111111111", "positions_angstrom": [[1.573, 6.34, 14.667], [6.242, 9.549, 10.451], [2.168, 8.173, 11.649], [6.634, 8.382, 7.597], [4.632, 0.002, 12.917], [3.826, 2.789, 8.912], [7.55, 1.066, 13.52], [9.465, 2.589, 8.365], [0.504, 2.255, 7.901], [9.52, 4.45, 13.189], [1.632, 7.526, 10.247], [0.215, 10.23, 7.858], [5.896, 8.382, 11.489], [9.564, 5.928, 6.177], [4.85, 10.341, 10.204], [0.152, 10.073, 6.223], [9.648, 1.005, 12.054], [5.515, 3.302, 10.86], [8.408, 1.641, 5.928], [4.251, 2.934, 7.372], [5.741, 6.997, 7.599], [4.952, 2.37, 14.166], [5.97, 5.375, 7.52], [7.142, 5.053, 6.456], [5.602, 5.869, 11.411], [5.689, 0.572, 6.19], [8.088, 7.968, 7.054], [10.138, 7.206, 8.488], [0.109, 1.882, 11.052], [10.316, 5.693, 10.824], [6.322, 4.673, 10.58], [8.391, 1.663, 7.563], [3.913, 3.114, 10.517], [6.766, 9.087, 9.039], [2.854, 0.858, 6.236], [1.548, 0.157, 5.564], [4.211, 0.313, 5.52], [1.085, 0.965, 10.092], [0.036, 7.189, 10.044], [3.473, 7.324, 12.152], [3.049, 4.28, 11.107], [8.662, 9.322, 12.965], [0.888, 2.738, 12.155], [4.683, 4.481, 7.073], [9.658, 8.058, 12.649], [0.527, 7.44, 15.25], [5.589, 7.152, 13.811], [9.519, 2.507, 9.992], [3.076, 2.492, 6.311], [6.23, 5.42, 16.997], [9.697, 8.252, 10.92], [6.43, 4.784, 8.956], [9.725, 7.77, 14.373], [9.149, 4.119, 7.968], [5.131, 7.176, 12.276], [2.651, 0.53, 7.846], [2.601, 9.729, 11.536], [9.586, 7.378, 6.954], [9.504, 0.503, 5.529], [8.792, 3.213, 5.529], [6.974, 1.133, 5.339], [3.481, 1.723, 11.355], [6.045, 9.573, 6.684], [3.909, 0.173, 11.451], [5.433, 1.809, 7.227], [8.686, 4.574, 6.474], [7.312, 0.099, 11.05], [8.276, 0.216, 12.316], [9.098, 5.269, 11.87], [1.196, 0.878, 8.48], [5.722, 4.658, 15.654], [10.424, 8.464, 6.057], [3.754, 9.397, 17.546], [0.279, 3.994, 17.409], [1.836, 4.89, 19.595], [4.974, 0.655, 17.67], [10.164, 1.232, 21.846], [3.047, 3.243, 19.306], [4.499, 4.501, 19.638], [10.419, 0.894, 17.324], [4.234, 3.242, 15.877], [10.439, 4.307, 19.325], [0.814, 7.778, 18.175], [7.054, 9.604, 19.647], [6.664, 5.011, 23.234], [2.374, 6.562, 17.504], [4.915, 8.963, 23.599], [1.158, 2.383, 19.968], [4.915, 7.595, 22.128], [9.988, 6.266, 18.986], [3.159, 3.76, 21.648], [6.663, 6.478, 21.84], [10.167, 3.76, 21.651], [10.163, 5.009, 23.237], [3.162, 1.231, 21.843], [10.347, 0.886, 19.289], [4.911, 3.713, 23.599], [1.416, 8.959, 23.6], [7.969, 7.739, 19.965], [10.163, 6.479, 21.844], [4.606, 7.772, 19.966], [1.416, 3.712, 23.611], [1.413, 0.902, 23.661], [8.413, 0.906, 23.66], [9.521, 8.675, 17.735], [8.41, 6.157, 23.658], [6.671, 3.758, 21.651], [4.915, 0.904, 23.653], [5.891, 10.453, 15.705], [4.914, 2.345, 22.127], [6.671, 9.008, 21.645], [1.594, 5.039, 16.368], [1.413, 7.594, 22.125], [1.412, 6.156, 23.658], [8.414, 7.596, 22.126], [3.592, 6.207, 19.188], [8.74, 0.055, 19.944], [10.474, 6.55, 16.529], [2.5, 3.858, 14.835], [9.022, 2.691, 19.173], [10.164, 10.256, 23.231], [1.637, 0.227, 16.492], [1.346, 9.887, 18.803], [7.282, 4.653, 17.97], [3.165, 6.48, 21.844], [6.666, 10.259, 23.23], [10.166, 9.008, 21.644], [0.954, 0.957, 14.831], [8.321, 7.187, 18.107], [6.89, 8.769, 17.808], [1.413, 2.347, 22.134], [8.416, 2.349, 22.132], [3.163, 10.256, 23.23], [8.419, 3.714, 23.609], [5.507, 2.621, 17.37], [8.235, 2.33, 16.237], [3.162, 5.008, 23.235], [6.667, 1.23, 21.84], [3.385, 1.292, 18.862], [4.915, 6.156, 23.661], [8.417, 8.962, 23.601], [3.308, 9.473, 19.562], [3.163, 9.008, 21.643], [3.042, 3.931, 17.387], [5.016, 6.269, 17.636], [7.545, 2.678, 17.785], [7.833, 4.574, 11.154], [7.426, 5.93, 14.276], [5.161, 10.358, 19.651], [9.683, 2.373, 14.223], [8.305, 10.332, 16.593], [0.904, 8.04, 12.678], [1.973, 7.662, 19.842], [8.612, 6.718, 12.475], [1.682, 4.986, 12.63], [5.229, 8.118, 16.198], [1.226, 8.734, 16.061], [7.035, 0.871, 18.192], [5.778, 0.818, 14.109], [3.413, 1.283, 16.154], [7.224, 6.615, 16.382], [2.53, 1.891, 13.557]]}, "structure_after_r2SCAN": {"cell_angstrom": [10.5, 10.5, 29.0], "elements": "O Si Si Si O O O Si O O O O O O O Si O O Si Si O O Si O O Si O O Si O Si O Si O Si O O O Si O O O O O Si Si O O O Si O O O O Si O O Si O O O O O Si O Si O Si Si Si O O O O O Hf O Hf O O Hf Hf Hf Hf Hf O O O Hf O O O O Hf O Hf O O O O O O O O O O O O O Hf O Hf Hf O Hf Hf O O O O Hf Hf O O O Hf O O Hf O Hf Hf Hf O O O Hf O O O O Hf O O O Ti O Ca O Ca Ca O O O Ca Ca O O Ti O O Ca", "tags": "111010100110101011000100100011101000011111101111011010101000010100111010111121111111212121222221221212221222122122211111211122211122221122122121111111111111111111", "positions_angstrom": [[1.483, 6.232, 14.487], [6.156, 9.508, 10.423], [2.093, 8.152, 11.648], [6.634, 8.382, 7.597], [4.621, -0.105, 12.798], [3.826, 2.789, 8.912], [7.561, 1.061, 13.483], [9.465, 2.589, 8.365], [0.504, 2.255, 7.901], [9.492, 4.419, 13.133], [1.59, 7.505, 10.242], [0.215, 10.23, 7.858], [5.83, 8.288, 11.396], [9.564, 5.928, 6.177], [4.743, 10.237, 10.106], [0.152, 10.073, 6.223], [9.617, 0.868, 11.954], [5.514, 3.233, 10.841], [8.408, 1.641, 5.928], [4.251, 2.934, 7.372], [5.741, 6.997, 7.599], [4.889, 2.288, 13.979], [5.97, 5.375, 7.52], [7.142, 5.053, 6.456], [5.573, 5.776, 11.451], [5.689, 0.572, 6.19], [8.088, 7.968, 7.054], [10.138, 7.206, 8.488], [0.065, 1.814, 11.027], [10.287, 5.661, 10.779], [6.3, 4.614, 10.572], [8.391, 1.663, 7.563], [3.908, 3.07, 10.513], [6.766, 9.087, 9.039], [2.854, 0.858, 6.236], [1.548, 0.157, 5.564], [4.211, 0.313, 5.52], [1.078, 0.938, 10.082], [0.005, 7.166, 10.038], [3.406, 7.296, 12.108], [3.052, 4.235, 11.102], [8.526, 9.259, 12.914], [0.825, 2.657, 12.145], [4.683, 4.481, 7.073], [9.551, 8.015, 12.592], [0.456, 7.343, 15.074], [5.487, 7.126, 13.757], [9.492, 2.48, 9.983], [3.076, 2.492, 6.311], [6.189, 5.285, 16.791], [9.64, 8.231, 10.882], [6.43, 4.784, 8.956], [9.609, 7.686, 14.28], [9.149, 4.119, 7.968], [5.05, 7.128, 12.221], [2.651, 0.53, 7.846], [2.518, 9.71, 11.522], [9.586, 7.378, 6.954], [9.504, 0.503, 5.529], [8.792, 3.213, 5.529], [6.974, 1.133, 5.339], [3.458, 1.668, 11.302], [6.045, 9.573, 6.684], [3.847, 0.111, 11.373], [5.433, 1.809, 7.227], [8.686, 4.574, 6.474], [7.163, 0.096, 11.066], [8.213, 0.174, 12.27], [9.068, 5.226, 11.813], [1.196, 0.878, 8.48], [5.675, 4.525, 15.444], [10.424, 8.464, 6.057], [3.659, 9.317, 17.3], [0.203, 3.862, 17.191], [1.763, 4.765, 19.366], [4.93, 0.552, 17.446], [10.119, 1.064, 21.575], [2.986, 3.132, 19.096], [4.451, 4.385, 19.416], [10.338, 0.765, 17.126], [4.162, 3.152, 15.695], [10.367, 4.187, 19.11], [0.76, 7.663, 17.981], [6.998, 9.442, 19.394], [6.619, 4.843, 22.964], [2.319, 6.468, 17.283], [4.87, 8.795, 23.328], [1.105, 2.244, 19.715], [4.87, 7.427, 21.858], [9.941, 6.139, 18.774], [3.114, 3.593, 21.378], [6.618, 6.311, 21.569], [10.122, 3.592, 21.381], [10.118, 4.842, 22.967], [3.117, 1.064, 21.573], [10.268, 0.752, 19.087], [4.866, 3.546, 23.328], [1.371, 8.792, 23.33], [7.921, 7.587, 19.703], [10.118, 6.312, 21.574], [4.57, 7.645, 19.704], [1.371, 3.545, 23.34], [1.368, 0.734, 23.39], [8.368, 0.738, 23.389], [9.476, 8.564, 17.526], [8.365, 5.99, 23.387], [6.626, 3.59, 21.381], [4.87, 0.736, 23.382], [5.82, 10.37, 15.527], [4.869, 2.177, 21.857], [6.626, 8.84, 21.375], [1.517, 4.934, 16.181], [1.368, 7.426, 21.855], [1.368, 5.988, 23.388], [8.369, 7.429, 21.856], [3.545, 6.082, 18.947], [8.661, -0.095, 19.727], [10.409, 6.441, 16.35], [2.417, 3.754, 14.66], [8.948, 2.549, 18.993], [10.119, 10.089, 22.961], [1.589, 0.092, 16.351], [1.287, 9.776, 18.595], [7.218, 4.511, 17.779], [3.12, 6.312, 21.573], [6.621, 10.092, 22.96], [10.121, 8.841, 21.374], [0.872, 0.796, 14.693], [8.295, 7.052, 17.847], [6.858, 8.64, 17.535], [1.368, 2.179, 21.864], [8.371, 2.181, 21.862], [3.118, 10.088, 22.96], [8.374, 3.546, 23.339], [5.435, 2.512, 17.167], [8.184, 2.237, 16.067], [3.118, 4.841, 22.965], [6.622, 1.063, 21.57], [3.327, 1.177, 18.635], [4.87, 5.989, 23.39], [8.372, 8.795, 23.331], [3.261, 9.369, 19.33], [3.118, 8.84, 21.373], [2.992, 3.87, 17.194], [4.977, 6.142, 17.411], [7.486, 2.551, 17.614], [7.808, 4.49, 11.132], [7.262, 5.753, 14.062], [5.11, 10.229, 19.4], [9.672, 2.328, 14.196], [8.279, 10.217, 16.345], [0.817, 8.057, 12.663], [1.925, 7.532, 19.622], [8.524, 6.666, 12.362], [1.606, 4.859, 12.563], [5.179, 8.007, 15.997], [1.172, 8.616, 15.88], [6.98, 0.742, 17.969], [5.752, 0.764, 13.962], [3.33, 1.202, 15.932], [7.194, 6.445, 16.154], [2.465, 1.735, 13.494]]}, "run_times": ["melt and quench of 2 cells with the learned potential PET-MAD, 64 runs (162 atoms): 3,599 to 6,695 s each on 4 vCPUs (AMD EPYC, Intel Xeon).", "r²SCAN relaxation, 128 runs (162 atoms): 122 to 796 s each on 16 vCPUs (AMD EPYC, Intel Xeon).", "HSE06 single point, 4 runs (162 atoms): 448 to 781 s each on 16 vCPUs (AMD EPYC, Intel Xeon)."]}